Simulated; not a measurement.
{"formula": "KMoCl6", "space_group": "C2/c", "property": "refractive index and optical absorption", "method": {"name": "r²SCAN+U+rVV10 by independent particles, moved to HSE06's gap, without excitons, local fields, phonons or spin–orbit coupling", "program": "dft", "known_error": "We have no test on magnets, and in our tests on 54 other crystals with direct gaps over 1.2 eV, it missed the refractive index measured below the gap by 3% on average."}, "notes": ["In a magnet one shift for all transitions is crude, and those within an ion's own shell, which colour many such crystals, are missing.", "The onsets share the error of HSE06's gap. In our one test on a magnet of a 4d or 5d metal HSE06's gap was about 2 eV wider than the measured one, and in 44 magnetic insulators of 3d metals it missed by 0.7 eV on average.", "Coordinates of k are in the reciprocal axes of the conventional cell.", "The remaining notes are on the crystal's structure and ground state.", "r²SCAN+U+rVV10 can choose the wrong magnetic order, or give one to a crystal that really has none."], "caution": "The crystal's structure or ground state is in some doubt; see the notes after the results.", "values": {"refractive_index_at_long_wavelengths": 2.17, "electronic_permittivity": 4.7, "refractive_index_at_589_nm": 2.56, "refractive_index_at_589_nm_by_polarisation": {"along b": 2.45, "at 26° from c": 2.49, "at 32° from a": 2.78}, "birefringence_at_long_wavelengths": 0.214, "birefringence_at_589_nm": 0.334, "abbe_number": null, "onset_of_direct_absorption_at_1_per_μm_eV": 1.55, "onset_above_band_gap_eV": 0.1, "onset_of_direct_absorption_at_10_per_μm_eV": 2.04, "direct_absorption_at_589_nm_per_μm": 12, "efficiency_of_an_ideal_solar_cell_0.5_μm_thick_by_direct_absorption_percent": 26.0}, "structure": {"cell": {"a": 9.585, "b": 8.276, "c": 10.936, "beta": 96.09}, "sites": [["K", "4e", 0, 0.5023, 0.25], ["Mo", "4c", 0.25, 0.25, 0], ["Cl", "8f", 0.028, 0.1736, 0.9182], ["Cl", "8f", 0.1793, 0.478, 0.5109], ["Cl", "8f", 0.1894, 0.1992, 0.2008]], "relaxed_in": "r²SCAN+U+rVV10 (U = 2.7 eV on Mo)", "starting_structure": "a guess, made by putting other elements into another crystal's structure, and relaxing or resizing it with learned potentials"}, "ground_state": {"method": "r²SCAN+U+rVV10", "program": "dft", "energy_above_hull_meV_per_atom": 14, "magnetic_order": "antiferromagnetic", "kind_of_order_is_decided_in_this_method": false}, "notes_on_the_results": {"notes": ["Every transition is moved up by 0.44 eV, which makes the least direct gap 1.47 eV, as in HSE06. The band gap in HSE06 is 1.45 eV, and without phonons nothing is absorbed between the two.", "The transition across r²SCAN+U+rVV10's least direct gap, at the zone-boundary point k = (0, 0, 0.5), is forbidden or nearly so: its Kane energy 2|p|²/m is under 0.01 eV. No transition at that point up to 3.0 eV higher has a mean Kane energy of 1 eV.", "Some polarisation reaches 1 per μm at 1.52 eV, and at 2.13 eV all of them do, a spread of 0.61 eV. The first polarisation lies perpendicular to the bc plane and the last along c, 86° apart. In between, the strongest absorption falls back to 1.3 per μm, at 1.74 eV.", "Up to 8 eV, the mean ε₂, smoothed by 0.1 eV, has peaks of 4.4 at 2.9 eV, 3.8 at 5.8 eV and 4.3 at 7.2 eV.", "Light of 589 nm lies above the direct gap, so the index there is the real part of a complex one, which we haven't tested and which can change fast with the wavelength. The mean index doesn't rise from 656 nm to 486, where it is 2.71 and 2.33, so it has no Abbe number.", "Sunlight (AM1.5G) offers 31.0 mA/cm² above the band gap of 1.45 eV, of which a film 500 nm thick on a mirror, with no reflection at its front, absorbs 24.7. With only the radiative loss of a perfect absorber with that gap, a film's efficiency would be 26.0%.", "The remaining notes are on the crystal's structure and ground state.", "The magnetic order is undecided, since the lowest states are too close to rank with confidence.", "The gap depends on the order: in r²SCAN+U+rVV10 and on the same k-points, another state, with a net moment of 1.0 μB per formula unit, has a gap that is 0.18 eV narrower.", "The gap in r²SCAN+U+rVV10 may be too narrow, but a U on Mo or W can also open a gap in a crystal that is really a metal."]}, "run_times": {"this_property": ["HSE06 single point with band energies, 2 runs (16 atoms, 18 k-points, spin-polarised): 93 s (bands at 10 k-points) and 1.8 min (bands at 7 k-points) on 16 vCPUs (Intel Xeon).", "PBEsol+U single point, 2 runs (16 atoms, 9 k-points, spin-polarised): 6 to 14 s each on 4 vCPUs (Intel Xeon).", "PBEsol+U search for the lowest filling of the orbitals (16 atoms, 9 k-points, spin-polarised, light settings): 90 s on 4 vCPUs (Intel Xeon).", "r²SCAN+U+rVV10 single point with independent-particle optics (16 atoms, 96 k-points, 48-point k-mesh for the optics, 153 bands, k·p interpolation between the k-points, spin-polarised): 2.3 min on 16 vCPUs (Intel Xeon).", "r²SCAN+U+rVV10 single point with independent-particle optics (16 atoms, 96 k-points, 1 k-point for the optics, 35 empty bands, spin-polarised): 2.1 min on 16 vCPUs (Intel Xeon).", "Together these used 2.2 vCPU-hours."]}}